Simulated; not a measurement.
{"formula": "ZrS2", "space_group": "P6_3mc", "property": "infrared spectrum", "method": {"name": "r²SCAN+rVV10, from the harmonic vibrations at Γ and the Born charges, with the response to a field in r²SCAN", "program": "dft", "known_error": "In our tests of r²SCAN on 200 measured infrared and Raman lines of 41 crystals, half of the frequencies were within 1.6% and nine in ten within 7%, soft ones worst, but no intensity was compared with a measurement."}, "notes": ["By symmetry, the optical modes are 3E2, seen in Raman spectra alone; 2A1 + 2E1, seen in both Raman and infrared spectra; and 3B1, seen in neither.", "Only a few kinds of bond are examined in naming a mode's motion, so it may also stretch others.", "The lines are at their harmonic, transverse frequencies. Stability away from Γ wasn't calculated. Intensities are areas, averaged over directions and for a mole of the formula as it's written. A relative one has the largest as 100, and is null where symmetry forbids the line. Brackets give the direction of the field that is absorbed. Only the main shares of the kinetic energy are given.", "The remaining notes are on the crystal's structure and ground state.", "The gap in r²SCAN+rVV10 is typically 20 to 30% too narrow, by our tests."], "values": {"infrared_active_lines": 4, "strongest_line_cm-1": 162, "its_intensity_km_per_mol": 2366, "total_intensity_km_per_mol": 2463, "highest_polar_longitudinal_frequency_cm-1": 349, "lines": [{"frequency_cm-1": 24, "symmetry": "E2", "relative_intensity": null, "raman_active": true, "kinetic_energy": "Zr 62%, S 38%"}, {"frequency_cm-1": 56, "symmetry": "B1", "relative_intensity": null, "raman_active": false, "kinetic_energy": "Zr 61%, S 39%"}, {"frequency_cm-1": 162, "symmetry": "E1 (⊥ c)", "relative_intensity": 100, "raman_active": true, "kinetic_energy": "S 59%, Zr 41%", "motion": "stretches Zr–S"}, {"frequency_cm-1": 164, "symmetry": "E2", "relative_intensity": null, "raman_active": true, "kinetic_energy": "S 62%, Zr 38%", "motion": "stretches Zr–S"}, {"frequency_cm-1": 253, "symmetry": "E2", "relative_intensity": null, "raman_active": true, "kinetic_energy": "S 100%"}, {"frequency_cm-1": 255, "symmetry": "E1 (⊥ c)", "relative_intensity": 0, "raman_active": true, "kinetic_energy": "S 100%"}, {"frequency_cm-1": 315, "symmetry": "B1", "relative_intensity": null, "raman_active": false, "kinetic_energy": "S 100%"}, {"frequency_cm-1": 322, "symmetry": "A1 (∥ c)", "relative_intensity": 0, "raman_active": true, "kinetic_energy": "S 99%"}, {"frequency_cm-1": 328, "symmetry": "A1 (∥ c)", "relative_intensity": 4, "raman_active": true, "kinetic_energy": "S 59%, Zr 41%", "motion": "stretches Zr–S"}, {"frequency_cm-1": 352, "symmetry": "B1", "relative_intensity": null, "raman_active": false, "kinetic_energy": "S 61%, Zr 39%", "motion": "stretches Zr–S"}]}, "structure": {"cell": {"a": 3.677, "c": 11.854}, "sites": [["Zr", "2b", "1/3", "2/3", 0], ["S", "2a", 0, 0, 0.1216], ["S", "2b", "1/3", "2/3", 0.3785]], "relaxed_in": "r²SCAN+rVV10", "starting_structure": "a calculated one from the Open Quantum Materials Database"}, "ground_state": {"method": "r²SCAN+rVV10", "program": "dft", "energy_above_hull_meV_per_atom": 0, "magnetic_order": "none"}, "notes_on_the_results": {"notes": ["The Born charges, as means over directions and each element's atoms, are 5.15 for Zr and −2.57 for S. A line's dipole needn't follow from the mean Born charges, since their principal values run from 1.93 to 6.76 for Zr and from −3.38 to −0.93 for S."]}, "run_times": {"this_property": ["r²SCAN+rVV10 finite-difference Γ-point phonons with their ground state (6 atoms, 192 k-points): 16 s on 16 vCPUs (AMD EPYC).", "r²SCAN DFPT permittivity and Born charges with their ground state (6 atoms, 192 k-points, 576-point k-mesh for the density and further k-points of its own for the field's response): 50 s on 4 vCPUs (AMD EPYC).", "Together these used 7.6 vCPU-minutes."]}}